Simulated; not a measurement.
{"film": "amorphous In₂O₃", "defect": "one H in an oxygen vacancy", "method": "Plane-wave PAW DFT in VASP 6.6.1, with the potentials In_d, Ga_d_GW, Zn, O and H, at 450 eV, in a periodic amorphous cell of about 72 metal atoms, made self-consistent at the one k-point (¼, ¼, ¼). Each run begins with a rough one in PBEsol, which in a charged cell gives a BRMIX warning, as it starts from neutral atoms. Every run is a single point at a structure that r²SCAN relaxed in our DFT code, in a cell that a learned potential had quenched. A defect's structure is a minimum from a search about one site. It needn't be the lowest there, nor its charge the stable one. The cell has one defect for about 100 O, and a uniform background cancels any charge. Its O are matched to the perfect film's by the least movement, which also names any vacant site, and a distance from the defect is from the nearest of that site and its H. r²SCAN and LAK are meta-GGAs, and HSE06 is a screened hybrid. A shift is a core electron's binding energy, as XPS sees it, less its element's mean in the perfect cell. An initial-state shift has no hole, and is that of the depth of r²SCAN's 1s level, for the metals too. A shift with the hole comes from the cost in total energy of taking an electron from one atom's O 1s, In 3d, Ga 2p or Zn 2p shell and out of the cell, while the valence electrons relax, without spin, and the atoms and the other core electrons are held. That cost less the 1s level's depth is set against its mean over eight O, or two atoms of that metal, drawn at random from the perfect cell, and the difference is added to the initial-state shift. A defect's cell is aligned with the perfect one on the levels of the half of the atoms that lie furthest from the defect. The atoms described are any hydroxyl's O, the nearest metal to any H on metal and, where electrons are trapped, the nearby metal or pair of metals whose spheres gain most s electrons in r²SCAN. Beside an H, those must also match the metals that hold the electrons in our DFT code. If that leaves no O or no metal, the most changed one is added, which is that within 4 Å whose 1s level the defect moves most, up or down. In, Ga and Zn count as bonded to O within 2.65, 2.35 and 2.5 Å, and to H within 2.45, 2.2 and 2.25, and H to O within 1.3. Sites with no such form, which can be most of them, give no value. Two sites that lead to one form count once, and a quantity is over those that have it in all its methods.", "film's_making": "The film is modelled by 7 cubic, periodic and stoichiometric cells of 180 atoms, with no surface and no hydrogen of their own. A learned potential cooled each from a melt, at 30 K/ps from 1,900 to 700 K, at no pressure. Most compositions were cooled more slowly, but those like this one then tend to crystallise. 5 more of this film's cells were dropped for beginning to crystallise. r²SCAN relaxed the cells to zero pressure, though a cube keeps a shear stress of about 1 GPa, and aged them: it put a vacancy (neutral, and +2) or a proton at each O, or a hydride beside each metal atom, relaxed, undid that and relaxed again, and kept any form that was over 0.04 eV lower with no O–O or metal–metal bond. A wider search can still find lower ones. A sputtered or ALD film isn't made so, and its structure may differ.", "known_errors": "An initial-state shift can have the wrong sign beside a defect: in our first 450 or so defects, r²SCAN's hole added 0.4 to 1.0 eV at a hydroxyl, and took 0.3 to 1.0 eV from a metal with trapped electrons, 0.2 ± 0.1 from a hydride's metal and 0.1 ± 0.2 from an O beside a vacancy. Beside a charged defect that was alone, with no free carriers, the shifts would be roughly 0.2 eV higher for each positive charge and lower for each negative one, which can be 100% of them, and that isn't added. The few drawn atoms leave the zero of the shifts with a hole unsure by about 0.04 eV, or 8% of a shift of 0.5 eV. In five defects' cells, a cutoff of 600 eV or four k-points moved r²SCAN's shifts by at most 0.01 eV, or 2% of their mean size. Between gases, such shifts were within about 5% of those of PySCF with all electrons, though each metal had only two or three gases. No larger cell was tried, and no second code has repeated a film.", "lab_check": "Against hydroxyls' measured O 1s shifts in eight crystalline hydroxides and oxyhydroxides, r²SCAN's were 14% (0.16 eV) off on average, mostly too small, which passes our bar of 25%. LAK's and HSE06's were 12% off. In amorphous InGaZnO₄, ZnGa₂O₄ and ZnAl₂O₄, seven separations of O 1s from a metal's line, less the same in that metal's own oxide, were 92% (0.23 eV) off in r²SCAN, which misses that bar, though the sources themselves scatter by 0.1 to 0.3 eV. The shifts of metal–metal bonds in GaSe and InSe had the right sign and were 33% too small, but are too few for a test. No shift at a vacancy or a hydride was checked.", "summary_of": "XPS shifts", "density_g/cm³": 6.77, "cells": 7, "the In 3d shift of a metal with a share of the trapped electrons at charge −1 (with two electrons trapped on metals), with the hole, in eV": {"values": 17, "how_many_of_those_are_of_a_form_that": {"is shallow in r²SCAN, and may ionise in a larger cell": 15, "is of a sort that in HSE06 is almost never as stable as charge +1, except in Ga-rich films with no In": 17, "relaxes to another structure in HSE06": 2, "lies over another that a wider search found at its site": 6, "leaves a lasting rearrangement of the film": 3}, "mean": {"r²SCAN": -0.31, "LAK": -0.34, "HSE06": -0.36}, "standard_deviation": {"r²SCAN": 0.22, "LAK": 0.24, "HSE06": 0.25}, "least": {"r²SCAN": -0.73, "LAK": -0.81, "HSE06": -0.84}, "most": {"r²SCAN": 0.1, "LAK": 0.11, "HSE06": 0.05}, "mean_by_the_atom's_neighbours,_or_for_a_hydroxyl's_H_by_its_O's": {"3 O (3 values)": {"r²SCAN": -0.39, "LAK": -0.41, "HSE06": -0.43}, "4 O (8 values)": {"r²SCAN": -0.36, "LAK": -0.38, "HSE06": -0.41}, "5 O (5 values)": {"r²SCAN": -0.22, "LAK": -0.24, "HSE06": -0.28}}}, "the In 3d shift of the nearest metal to an H on metal at charge +1, with the hole, in eV": {"values": 21, "how_many_of_those_are_of_a_form_that": {"leaves a lasting rearrangement of the film": 4, "lies over another that a wider search found at its site": 1}, "mean": {"r²SCAN": 0.21, "LAK": 0.21, "HSE06": 0.21}, "standard_deviation": {"r²SCAN": 0.21, "LAK": 0.22, "HSE06": 0.23}, "least": {"r²SCAN": -0.16, "LAK": -0.16, "HSE06": -0.18}, "most": {"r²SCAN": 0.65, "LAK": 0.64, "HSE06": 0.69}, "mean_by_the_atom's_neighbours,_or_for_a_hydroxyl's_H_by_its_O's": {"4 O and 1 H (8 values)": {"r²SCAN": 0.31, "LAK": 0.29, "HSE06": 0.33}, "5 O and 1 H (13 values)": {"r²SCAN": 0.15, "LAK": 0.16, "HSE06": 0.14}}}, "the In 3d shift of the nearest metal to an H on metal at charge −1 (with two electrons trapped on metals), with the hole, in eV": {"values": 9, "how_many_of_those_are_of_a_form_that": {"is shallow in r²SCAN, and may ionise in a larger cell": 8, "is of a sort that in HSE06 is almost never as stable as charge +1, except in Ga-rich films with no In": 9, "relaxes to another structure in HSE06": 1, "lies over another that a wider search found at its site": 3, "leaves a lasting rearrangement of the film": 2}, "mean": {"r²SCAN": -0.07, "LAK": -0.09, "HSE06": -0.1}, "standard_deviation": {"r²SCAN": 0.21, "LAK": 0.22, "HSE06": 0.22}, "least": {"r²SCAN": -0.42, "LAK": -0.46, "HSE06": -0.44}, "most": {"r²SCAN": 0.21, "LAK": 0.2, "HSE06": 0.21}, "mean_by_the_atom's_neighbours,_or_for_a_hydroxyl's_H_by_its_O's": {"4 O and 1 H (4 values)": {"r²SCAN": 0.04, "LAK": 0.02, "HSE06": 0.02}, "5 O and 1 H (4 values)": {"r²SCAN": -0.19, "LAK": -0.21, "HSE06": -0.22}}}, "the O 1s shift of the most changed O within 4 Å at charge +1, with the hole, in eV": {"values": 21, "how_many_of_those_are_of_a_form_that": {"leaves a lasting rearrangement of the film": 4, "lies over another that a wider search found at its site": 1}, "mean": {"r²SCAN": 0.06, "LAK": 0.07, "HSE06": 0.07}, "standard_deviation": {"r²SCAN": 0.31, "LAK": 0.31, "HSE06": 0.32}, "least": {"r²SCAN": -0.4, "LAK": -0.4, "HSE06": -0.42}, "most": {"r²SCAN": 0.72, "LAK": 0.75, "HSE06": 0.76}, "mean_by_the_atom's_neighbours,_or_for_a_hydroxyl's_H_by_its_O's": {"In3 (10 values)": {"r²SCAN": -0.08, "LAK": -0.07, "HSE06": -0.09}, "In4 (11 values)": {"r²SCAN": 0.2, "LAK": 0.2, "HSE06": 0.2}}}, "the O 1s shift of the most changed O within 4 Å at charge −1 (with two electrons trapped on metals), with the hole, in eV": {"values": 9, "how_many_of_those_are_of_a_form_that": {"is shallow in r²SCAN, and may ionise in a larger cell": 8, "is of a sort that in HSE06 is almost never as stable as charge +1, except in Ga-rich films with no In": 9, "relaxes to another structure in HSE06": 1, "lies over another that a wider search found at its site": 3, "leaves a lasting rearrangement of the film": 2}, "mean": {"r²SCAN": -0.37, "LAK": -0.4, "HSE06": -0.4}, "standard_deviation": {"r²SCAN": 0.43, "LAK": 0.44, "HSE06": 0.44}, "least": {"r²SCAN": -1.2, "LAK": -1.23, "HSE06": -1.25}, "most": {"r²SCAN": 0.43, "LAK": 0.44, "HSE06": 0.43}, "mean_by_the_atom's_neighbours,_or_for_a_hydroxyl's_H_by_its_O's": {"In3 (5 values)": {"r²SCAN": -0.57, "LAK": -0.59, "HSE06": -0.6}, "In4 (4 values)": {"r²SCAN": -0.13, "LAK": -0.16, "HSE06": -0.15}}}, "the change from the perfect film in the mean initial-state shift of the O within 4 Å of the defect at charge +1, in eV": {"values": 21, "how_many_of_those_are_of_a_form_that": {"leaves a lasting rearrangement of the film": 4, "lies over another that a wider search found at its site": 1}, "mean": {"r²SCAN": 0.09}, "standard_deviation": {"r²SCAN": 0.07}, "least": {"r²SCAN": -0.09}, "most": {"r²SCAN": 0.19}}, "the change from the perfect film in the mean initial-state shift of the O within 4 Å of the defect at charge −1 (with two electrons trapped on metals), in eV": {"values": 9, "how_many_of_those_are_of_a_form_that": {"is shallow in r²SCAN, and may ionise in a larger cell": 8, "is of a sort that in HSE06 is almost never as stable as charge +1, except in Ga-rich films with no In": 9, "relaxes to another structure in HSE06": 1, "lies over another that a wider search found at its site": 3, "leaves a lasting rearrangement of the film": 2}, "mean": {"r²SCAN": -0.03}, "standard_deviation": {"r²SCAN": 0.05}, "least": {"r²SCAN": -0.1}, "most": {"r²SCAN": 0.03}}, "the change from the perfect film in the number of the cell's O with an initial-state shift of over +0.8 eV at charge +1": {"values": 21, "how_many_of_those_are_of_a_form_that": {"leaves a lasting rearrangement of the film": 4, "lies over another that a wider search found at its site": 1}, "mean": {"r²SCAN": 0.48}, "standard_deviation": {"r²SCAN": 0.75}, "least": {"r²SCAN": -1.0}, "most": {"r²SCAN": 2.0}}, "the change from the perfect film in the number of the cell's O with an initial-state shift of over +0.8 eV at charge −1 (with two electrons trapped on metals)": {"values": 9, "how_many_of_those_are_of_a_form_that": {"is shallow in r²SCAN, and may ionise in a larger cell": 8, "is of a sort that in HSE06 is almost never as stable as charge +1, except in Ga-rich films with no In": 9, "relaxes to another structure in HSE06": 1, "lies over another that a wider search found at its site": 3, "leaves a lasting rearrangement of the film": 2}, "mean": {"r²SCAN": -0.22}, "standard_deviation": {"r²SCAN": 0.67}, "least": {"r²SCAN": -1.0}, "most": {"r²SCAN": 1.0}}}